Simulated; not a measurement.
{"formula": "TiV6Al", "space_group": "Amm2", "property": "plasma frequency and Fermi velocity", "method": {"name": "r²SCAN", "program": "The DFT code and BoltzTraP2 26.3.1", "known_error": "In our tests on 28 metals, its plasma frequencies missed the measured ones by 13% in the median and were mostly too high, most of all in the magnets Fe and FeSn, at 1.7 and 2.6 times the measured."}, "notes": ["BoltzTraP2 interpolated the bands from 408 irreducible k-points. The sums over the Fermi surface are at 300 K, without spin–orbit coupling. The plasma frequency is Drude's, unscreened. All electrons are taken to have one mean free path λ, which isn't calculated. Correlations that make electrons heavier are left out.", "These are the figures of the magnetic order that is given, and can change much with that order.", "The remaining notes are on the crystal's structure and ground state.", "r²SCAN can give a metal moments that are too large, or that the real one lacks, and can choose the wrong order.", "r²SCAN's large moments on V made several metals' volumes over 5% too large in our tests."], "caution": "The crystal's structure or ground state is in some doubt; see the notes after the results.", "values": {"plasma_frequency_eV": 1.77, "rms_fermi_velocity_1e5_m_per_s": 1.55, "resistivity_times_mean_free_path_1e-16_ohm_m2": 27.1, "lowest_plasma_frequency_eV": 1.38, "highest_plasma_frequency_eV": 1.94, "resistivity_times_mean_free_path_along_best_axis_1e-16_ohm_m2": 21.2, "resistivity_times_mean_free_path_along_worst_axis_1e-16_ohm_m2": 40.9, "spin_polarisation_of_current_percent": 44}, "structure": {"cell": {"a": 4.304, "b": 6.204, "c": 8.722}, "sites": [["Ti", "2a", 0, 0, 0], ["V", "2a", 0, 0, 0.4789], ["V", "2b", 0.5, 0, 0.7434], ["V", "4d", 0, 0.227, 0.7402], ["V", "4e", 0.5, 0.2392, 0.4916], ["Al", "2b", 0.5, 0, 0.2384]], "relaxed_in": "r²SCAN", "starting_structure": "a calculated one from the Alexandria database"}, "ground_state": {"method": "r²SCAN", "program": "dft", "energy_above_hull_meV_per_atom": 11, "magnetic_order": "ferrimagnetic"}, "notes_on_the_results": {"notes": ["The plasma frequency is 1.94 eV along b, 1.94 along c and 1.38 along a, with a root mean square of 1.77.", "The resistivity times λ is 21.2 × 10⁻¹⁶ Ω m² along c, 25.6 along b and 40.9 along a, with a harmonic mean of 27.1.", "The mean plasma frequency is 1.51 eV for the majority spin and 0.94 eV for the minority spin, which add in squares. In these sums the two spins have 0.49 and 0.24 states per eV and atom, with root-mean-square velocities of 1.61 and 1.42 × 10⁵ m/s. With one relaxation time, the current's spin polarisation is 44%, in favour of the majority spin.", "The remaining notes are on the crystal's structure and ground state.", "In its magnetic order, a distortion shifts atoms by up to 0.02 Å, which is averaged out in the structure that is given."]}, "run_times": {"this_property": ["r²SCAN single point with band energies, 5 runs (16 atoms, 360 k-points, spin-polarised): from 47 s (bands at 69 k-points) to 2.5 min (bands at 320 k-points) on 16 vCPUs (AMD EPYC), summing to 8.3 min.", "BoltzTraP2, band interpolation and Boltzmann transport, 3 runs (16 atoms, 21 bands): from 7 s (69 irreducible k-points) to 9 s (408 irreducible k-points) on 4 vCPUs (AMD EPYC), summing to 25 s.", "Together these used 2.2 vCPU-hours."]}}